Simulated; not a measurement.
{"formula": "Ag2CuPSe4", "space_group": "I-4", "property": "elastic stiffness", "method": {"name": "r²SCAN, from the stresses under small strains with the atoms relaxed, at 0 K", "program": "dft", "known_error": "In our tests of r²SCAN on semiconductors and insulators without moments, the bulk modulus was typically 6% from the measured one (167 crystals), and the shear modulus 4%, mostly too high (57)."}, "notes": ["The remaining notes are on the crystal's structure and ground state.", "r²SCAN puts Cu's and Ag's filled d levels too high, so such a compound's gap is typically 0.6 to 1.1 eV too narrow, and can close."], "caution": "Some of these results are doubtful; see the notes after them.", "structure": {"cell": {"a": 5.94, "c": 10.573}, "sites": [["Ag", "2a", 0, 0, 0], ["Ag", "2c", 0, 0.5, 0.25], ["Cu", "2b", 0, 0, 0.5], ["P", "2d", 0, 0.5, 0.75], ["Se", "8g", 0.202, 0.2647, 0.6273]], "relaxed_in": "r²SCAN", "starting_structure": "a calculated one from the Alexandria database"}, "values": {"bulk_modulus_GPa": null, "shear_modulus_GPa": null, "young_modulus_GPa": null, "poisson_ratio": null, "elastically_stable": null, "elastic_constants_GPa": null, "density_g_per_cm3": 5.57}, "ground_state": {"method": "r²SCAN", "program": "dft", "energy_above_hull_meV_per_atom": 10, "magnetic_order": "none"}, "notes_on_the_results": {"notes": ["A strain of about 1% moves atoms by up to 0.46 Å, too far for the stresses to be taken as linear in it, so there are no reliable elastic constants. The crystal is very soft along that motion, or unstable. Atoms of the site Ag2, counting that element's sites in the structure's order, move furthest, one of them roughly along b, under the strain ε₃ = −1%, ε₄ = −1.5%, ε₆ = −1.5% (x along a and y in the plane of a and b).", "A linear fit to the stresses all the same gives, in GPa, C₁₁ = 76.2, C₁₂ = 54.0, C₁₃ = 38.4, C₃₃ = 38.5, C₄₄ = −1.8, C₆₆ = 11.1, C₁₆ = 5.5 (atoms relaxed under strains of about 1%, x along a and y in the plane of a and b). By those the crystal would be mechanically unstable. These numbers may be far off, and don't count as results."]}, "run_times": {"this_property": ["r²SCAN relaxation in a fixed cell for the elastic constants, 4 runs (8 atoms, 300 k-points): from 59 s (6 steps) to 6.7 min (16 steps) on 16 vCPUs, summing to 15 min."]}}